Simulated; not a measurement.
{"formula": "Bi2GeTe4", "space_group": "R-3m", "property": "electric field gradients and quadrupole couplings", "method": {"name": "r²SCAN+rVV10", "program": "dft", "known_error": "In our tests on 74 crystals, 83 quadrupole couplings of various elements lay typically 10% from the measured ones, and within 25% four times in five, though small ones can be far off."}, "notes": ["The gradients are for atoms at rest. Vzz is the tensor's principal value of largest size. A coupling is the size of eQVzz/h, for the isotope's tabulated quadrupole moment Q (Stone, IAEA, INDC(NDS)-0833, 2021, and for Bi arXiv:2503.19488). A site's number counts its element's sites in the structure's order. The gradients are calculated with harder PAW data than usual, which can change the gradients at elements other than Bi by about a tenth.", "Spin–orbit coupling is left out, which can move the gradients at and beside Bi and Te. In our tests it moved some heavy elements' by next to nothing, and Bi's in Bi₂Se₃ by over half.", "The remaining notes are on the crystal's structure and ground state.", "Without spin–orbit coupling, the gap in r²SCAN+rVV10 of a compound of Pb, Bi or Po can be far wider than the real one, as it is in PbTe and Bi₂Te₃.", "With spin–orbit coupling a gap in r²SCAN+rVV10 is usually too narrow, so it needn't be nearer the real one than the gap without."], "values": {"sites": {"Bi": {"Vzz_1e21_V_per_m2": 2.17, "asymmetry": 0.0, "Vzz_axis": "along c", "isotope": "209Bi", "quadrupole_coupling_size_MHz": 22.1, "highest_NQR_line_MHz": 3.69}, "Ge": {"Vzz_1e21_V_per_m2": 0.49, "asymmetry": 0.0, "isotope": "73Ge", "quadrupole_coupling_size_MHz": 2.3, "highest_NQR_line_MHz": 0.383}, "Te1": {"Vzz_1e21_V_per_m2": -2.23, "asymmetry": 0.0}, "Te2": {"Vzz_1e21_V_per_m2": 4.0, "asymmetry": 0.0}}}, "structure": {"cell": {"a": 4.335, "c": 41.924}, "sites": [["Bi", "6c", 0, 0, 0.4225], ["Ge", "3a", 0, 0, 0], ["Te", "6c", 0, 0, 0.1308], ["Te", "6c", 0, 0, 0.294]], "relaxed_in": "r²SCAN+rVV10", "starting_structure": "a calculated one from the Materials Project"}, "ground_state": {"method": "r²SCAN+rVV10", "program": "dft", "energy_above_hull_meV_per_atom": 22, "magnetic_order": "none"}, "notes_on_the_results": {"notes": ["By Löwdin's projections, Bi's p orbital along the axis of Vzz holds 0.87 electrons, and the two across it 0.88 each on average. These counts move charge from anions to cations, so they compare only between sites with like neighbours, and to about 0.03 electron. So small an imbalance says little about the gradient."]}, "run_times": {"this_property": ["r²SCAN+rVV10 single point with electric field gradients (7 atoms, 196 k-points, 800 eV cutoff): 15 s on 4 vCPUs (AMD EPYC).", "r²SCAN+rVV10 single point (7 atoms, 196 k-points): 19 s on 4 vCPUs (Intel Xeon).", "Together these used 2.3 vCPU-minutes."]}}